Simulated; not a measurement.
{"formula": "KAgFe2Cl8", "space_group": "P-3m1", "property": "refractive index and optical absorption", "method": {"name": "r²SCAN+U+rVV10 by independent particles, moved to HSE06's gap, without excitons, local fields, phonons or spin–orbit coupling", "program": "dft", "known_error": "We have no test on magnets, and in our tests on 54 other crystals with direct gaps over 1.2 eV, it missed the refractive index measured below the gap by 3% on average."}, "notes": ["In a magnet one shift for all transitions is crude, and those within an ion's own shell, which colour many such crystals, are missing.", "The onsets share the error of HSE06's gap. In our tests on 44 magnetic insulators of 3d metals, HSE06 missed the measured gap, mostly an edge of absorption, by 0.7 eV on average, and was usually too wide.", "The remaining notes are on the crystal's structure and ground state.", "In our tests on five chlorides and bromides, the gap in r²SCAN with a U was up to 1.5 eV too narrow.", "r²SCAN+U+rVV10 can choose the wrong magnetic order, or give one to a crystal that really has none."], "caution": "Some of these results are doubtful; see the notes after them.", "values": {"refractive_index_at_long_wavelengths": 1.77, "electronic_permittivity": 3.14, "refractive_index_at_589_nm": 1.86, "refractive_index_at_589_nm_by_polarisation": {"across c": 1.87, "along c": 1.85}, "birefringence_at_long_wavelengths": 0.011, "birefringence_at_589_nm": 0.027, "abbe_number": 9.9, "onset_of_direct_absorption_at_1_per_μm_eV": 3.18, "onset_above_band_gap_eV": 0.1, "onset_of_direct_absorption_at_10_per_μm_eV": 3.35, "direct_absorption_at_589_nm_per_μm": 0, "efficiency_of_an_ideal_solar_cell_0.5_μm_thick_by_direct_absorption_percent": 2.9}, "structure": {"cell": {"a": 7.172, "c": 8.289}, "sites": [["K", "1a", 0, 0, 0], ["Ag", "1b", 0, 0, 0.5], ["Fe", "2d", "1/3", "2/3", 0.2005], ["Cl", "2d", "1/3", "2/3", 0.9375], ["Cl", "6i", 0.1654, 0.8346, 0.2913]], "relaxed_in": "r²SCAN+U+rVV10 (U = 2.5 eV on Fe)", "starting_structure": "a calculated one from the Alexandria database"}, "ground_state": {"method": "r²SCAN+U+rVV10", "program": "dft", "energy_above_hull_meV_per_atom": 62, "magnetic_order": "antiferromagnetic"}, "notes_on_the_results": {"notes": ["Every transition is moved up by 0.98 eV, which makes the least direct gap 3.09 eV, as in HSE06. That is also its band gap, to within 0.02 eV.", "The transition across r²SCAN+U+rVV10's least direct gap is forbidden or nearly so: its Kane energy 2|p|²/m is under 0.01 eV. The first transition at that point whose mean Kane energy is 1 eV or more lies 2.93 eV higher.", "Some polarisation reaches 1 per μm at 3.14 eV, and at 3.33 eV all of them do, a spread of 0.19 eV. By axis, it is first reached at 3.16 eV across c and 3.26 eV along c. In between, the strongest absorption falls back to 1.8 per μm, at 3.22 eV.", "Up to 10 eV, the mean ε₂, smoothed by 0.1 eV, has peaks of 3.6 at 3.7 eV, 3.6 at 4.3 eV, 1.1 at 6.1 eV and 2.0 at 7.6 eV.", "Sunlight (AM1.5G) offers 1.5 mA/cm² above the band gap of 3.08 eV, of which a film 500 nm thick on a mirror, with no reflection at its front, absorbs 1.1. With only the radiative loss of a perfect absorber with that gap, a film's efficiency would be 2.9%.", "The order of its spins splits polarisations that the given structure makes alike, so the spread of the onsets is unsure, and the birefringence may owe something to that order."]}, "run_times": {"this_property": ["HSE06 single point with band energies (24 atoms, 12 k-points, bands at 6 k-points, spin-polarised): 2.9 min on 32 vCPUs (Intel Xeon).", "r²SCAN+U+rVV10 single point with independent-particle optics (24 atoms, 72 k-points, 265 bands, k·p interpolation between the k-points, spin-polarised): 5.9 min on 16 vCPUs (Intel Xeon).", "r²SCAN+U+rVV10 single point with independent-particle optics (24 atoms, 72 k-points, 1 k-point for the optics, 66 empty bands, spin-polarised): 2.3 min on 16 vCPUs (Intel Xeon).", "Together these used 3.8 vCPU-hours."]}}